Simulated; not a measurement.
{"series": "Ions by the loss of hfac from MMe(hfac), in the gas", "what_changes": "the central atom, M", "about": "These values are gathered from the members' own records, and the series may have further members that aren't given here. A pair of members is compared in the methods that have both. The methods disagree on it if two put it in opposite orders, each by more than any stated margin, and it's otherwise too close to tell if one is within that margin. Signs are counted likewise. A percentage is null where the mean size is within the margin. Agreement between methods doesn't show that they're right.", "quantities": [{"quantity": "the threshold at 0 K of dissociative attachment, with the electron on what is lost, in eV", "methods_and_checks": ["A threshold is the least energy that an electron has to bring for the parts at rest, with no barrier or resonance calculated, and a negative one means that the step gives out energy. Single points in PySCF, in a triple-zeta basis with diffuse functions (quadruple zeta for CCSD(T)), on ωB97X-D3(BJ) structures, with a shared spin–orbit shift and, unless the value is vertical, zero-point energy. A member may never have been made. Each ion has the lowest form that any start reached. Other isomers weren't searched for, and may lie lower. Thresholds of attachment aren't checked against measurements."], "members": [{"member": "e⁻ + ZnMe(hfac) → ZnMe + hfac⁻", "ωB97M-V": 0.46, "PBE0-D3(BJ)": 0.38, "r²SCAN-D4": 0.38, "B2GP-PLYP-D3(BJ)": 0.47}, {"member": "e⁻ + AlMe(hfac) → AlMe + hfac⁻", "ωB97M-V": 1.22, "PBE0-D3(BJ)": 1.32, "r²SCAN-D4": 1.47, "B2GP-PLYP-D3(BJ)": 1.24}, {"member": "e⁻ + GaMe(hfac) → GaMe + hfac⁻", "ωB97M-V": -0.76, "PBE0-D3(BJ)": -0.58, "r²SCAN-D4": -0.51, "B2GP-PLYP-D3(BJ)": -0.65}, {"member": "e⁻ + InMe(hfac) → InMe + hfac⁻", "ωB97M-V": -1.3, "PBE0-D3(BJ)": -1.26, "r²SCAN-D4": -1.11, "B2GP-PLYP-D3(BJ)": -1.29}], "agreement": {"margin": 0.05, "all methods": {"on_each_member's_sign": {"agree": 4, "disagree": 0}, "on_each_pair's_order": {"agree": 6, "disagree": 0}}, "PBE0-D3(BJ) against ωB97M-V": {"on_each_member's_sign": {"agree": 4, "disagree": 0}, "on_each_pair's_order": {"agree": 6, "disagree": 0}, "mean_difference": 0.06, "mean_absolute_difference_as_percent_of_the_mean_size": 10.7, "mean_absolute_difference_in_changes_between_members_as_percent_of_their_mean_size": 9.6}, "r²SCAN-D4 against ωB97M-V": {"on_each_member's_sign": {"agree": 4, "disagree": 0}, "on_each_pair's_order": {"agree": 6, "disagree": 0}, "mean_difference": 0.152, "mean_absolute_difference_as_percent_of_the_mean_size": 20.6, "mean_absolute_difference_in_changes_between_members_as_percent_of_their_mean_size": 12.0}, "B2GP-PLYP-D3(BJ) against ωB97M-V": {"on_each_member's_sign": {"agree": 4, "disagree": 0}, "on_each_pair's_order": {"agree": 6, "disagree": 0}, "mean_difference": 0.0375, "mean_absolute_difference_as_percent_of_the_mean_size": 4.0, "mean_absolute_difference_in_changes_between_members_as_percent_of_their_mean_size": 3.5}}}, {"quantity": "the threshold at 0 K of dissociative ionisation, in eV", "methods_and_checks": ["A threshold is the least energy that an electron has to bring for the parts at rest, with no barrier or resonance calculated, and a negative one means that the step gives out energy. Single points in PySCF, in a triple-zeta basis with diffuse functions (quadruple zeta for CCSD(T)), on ωB97X-D3(BJ) structures, with a shared spin–orbit shift and, unless the value is vertical, zero-point energy. A member may never have been made. Each ion has the lowest form that any start reached. Other isomers weren't searched for, and may lie lower. The check that follows covers only the members that are marked as within it. On 16 measured thresholds of dissociative ionisation (of halomethanes, three hydrides and three carbonyls), ωB97M-V is off by a mean of 0.25 eV (2.1%), which passes the limit of 3% that was set beforehand, as do its trends."], "members": [{"member": "e⁻ + ZnMe(hfac) → ZnMe⁺ + hfac + 2 e⁻", "ωB97M-V": 11.71, "PBE0-D3(BJ)": 11.67, "r²SCAN-D4": 11.85, "B2GP-PLYP-D3(BJ)": 11.88}, {"member": "e⁻ + AlMe(hfac) → AlMe⁺ + hfac + 2 e⁻", "ωB97M-V": 12.95, "PBE0-D3(BJ)": 12.95, "r²SCAN-D4": 13.05, "B2GP-PLYP-D3(BJ)": 13.08}, {"member": "e⁻ + GaMe(hfac) → GaMe⁺ + hfac + 2 e⁻", "ωB97M-V": 11.06, "PBE0-D3(BJ)": 11.12, "r²SCAN-D4": 11.23, "B2GP-PLYP-D3(BJ)": 11.28}, {"member": "e⁻ + InMe(hfac) → InMe⁺ + hfac + 2 e⁻", "ωB97M-V": 10.11, "PBE0-D3(BJ)": 10.02, "r²SCAN-D4": 10.16, "B2GP-PLYP-D3(BJ)": 10.2}], "agreement": {"margin": 0.05, "all methods": {"on_each_member's_sign": {"agree": 4, "disagree": 0}, "on_each_pair's_order": {"agree": 6, "disagree": 0}}, "PBE0-D3(BJ) against ωB97M-V": {"on_each_member's_sign": {"agree": 4, "disagree": 0}, "on_each_pair's_order": {"agree": 6, "disagree": 0}, "mean_difference": -0.0175, "mean_absolute_difference_as_percent_of_the_mean_size": 0.4, "mean_absolute_difference_in_changes_between_members_as_percent_of_their_mean_size": 5.3}, "r²SCAN-D4 against ωB97M-V": {"on_each_member's_sign": {"agree": 4, "disagree": 0}, "on_each_pair's_order": {"agree": 6, "disagree": 0}, "mean_difference": 0.115, "mean_absolute_difference_as_percent_of_the_mean_size": 1.0, "mean_absolute_difference_in_changes_between_members_as_percent_of_their_mean_size": 4.4}, "B2GP-PLYP-D3(BJ) against ωB97M-V": {"on_each_member's_sign": {"agree": 4, "disagree": 0}, "on_each_pair's_order": {"agree": 6, "disagree": 0}, "mean_difference": 0.152, "mean_absolute_difference_as_percent_of_the_mean_size": 1.3, "mean_absolute_difference_in_changes_between_members_as_percent_of_their_mean_size": 4.7}}}, {"quantity": "the threshold at 0 K of dissociative attachment, with the electron on what remains, in eV", "methods_and_checks": ["A threshold is the least energy that an electron has to bring for the parts at rest, with no barrier or resonance calculated, and a negative one means that the step gives out energy. Single points in PySCF, in a triple-zeta basis with diffuse functions (quadruple zeta for CCSD(T)), on ωB97X-D3(BJ) structures, with a shared spin–orbit shift and, unless the value is vertical, zero-point energy. A member may never have been made. Each ion has the lowest form that any start reached. Other isomers weren't searched for, and may lie lower. Thresholds of attachment aren't checked against measurements."], "members": [{"member": "e⁻ + ZnMe(hfac) → ZnMe⁻ + hfac", "ωB97M-V": 3.65, "PBE0-D3(BJ)": 3.62, "r²SCAN-D4": 3.67, "B2GP-PLYP-D3(BJ)": 3.88}, {"member": "e⁻ + InMe(hfac) → InMe⁻ + hfac", "ωB97M-V": 2.6, "PBE0-D3(BJ)": 2.51, "r²SCAN-D4": 2.61, "B2GP-PLYP-D3(BJ)": 2.77}], "agreement": {"margin": 0.05, "all methods": {"on_each_member's_sign": {"agree": 2, "disagree": 0}, "on_each_pair's_order": {"agree": 1, "disagree": 0}}, "PBE0-D3(BJ) against ωB97M-V": {"on_each_member's_sign": {"agree": 2, "disagree": 0}, "on_each_pair's_order": {"agree": 1, "disagree": 0}, "mean_difference": -0.06, "mean_absolute_difference_as_percent_of_the_mean_size": 1.9, "mean_absolute_difference_in_changes_between_members_as_percent_of_their_mean_size": 5.7}, "r²SCAN-D4 against ωB97M-V": {"on_each_member's_sign": {"agree": 2, "disagree": 0}, "on_each_pair's_order": {"agree": 1, "disagree": 0}, "mean_difference": 0.015, "mean_absolute_difference_as_percent_of_the_mean_size": 0.5, "mean_absolute_difference_in_changes_between_members_as_percent_of_their_mean_size": 1.0}, "B2GP-PLYP-D3(BJ) against ωB97M-V": {"on_each_member's_sign": {"agree": 2, "disagree": 0}, "on_each_pair's_order": {"agree": 1, "disagree": 0}, "mean_difference": 0.2, "mean_absolute_difference_as_percent_of_the_mean_size": 6.4, "mean_absolute_difference_in_changes_between_members_as_percent_of_their_mean_size": 5.7}}}]}